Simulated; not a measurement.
{"title": "A matched pair for the selective deposition of HfO₂: HfCp(OMe)₃, with SiMe₃(NMe₂) as the inhibitor, on Cu(111) and on SiO₂", "precursor": "HfCp(OMe)₃ [(cyclopentadienyl)trimethoxohafnium]", "inhibitor": "SiMe₃(NMe₂) [(dimethylamino)trimethylsilane]", "co-reactant": "H₂O [water]", "series": ["Selective deposition: each precursor, after SiMe₃(NMe₂) [(dimethylamino)trimethylsilane], on two surfaces. The first is bare Cu(111), and the second is amorphous SiO₂ with 4.1 OH per nm²", "Selective deposition: HfCp(OMe)₃ [(cyclopentadienyl)trimethoxohafnium], after each inhibitor, on two surfaces. The first is bare Cu(111), and the second is amorphous SiO₂ with 4.1 OH per nm²"], "method": "Plane-wave PAW DFT, on periodic slabs. Learned potentials quenched any glass and proposed the poses and paths, and r²SCAN+rVV10 refined the lowest, so it gives the structures, bond lengths and charges. The other functionals' energies are single points on those structures, with hybrids only where the slab has a gap. A lower pose or path may exist, and only a few sorts of first reaction were searched. On a layer those were up to three sorts at what is left of the surface, and one attack on the inhibitor.", "known_errors": "Such calculations failed our test of whether they predict a measured selectivity. A kinetic rule, which we fixed beforehand, turned their energies into a call of growth on one surface, on the other, or with no selectivity. It was right for 22 of 50 published cases (44%), where always saying “no selectivity” is right for 25. Of the 25 selective cases it got 6 and had 3 backwards, and it called 9 of the other 25 selective. Where all the functionals agreed it was right for 19 of 38. On 24 further cases it got 11, as does that same guess. This tests the slabs, the energies and that rule together, and says nothing of any one energy's accuracy. The simpler comparisons of rates that are given here weren't tested themselves, and neither they nor the methods' agreement should be read as a forecast of whether or where a film grows. Each surface is one small, ideal patch, which is taken to stay as it is. A rate is that of the most reactive site that was found, however scarce, so a face with few such sites can seem as reactive as one with many. Steps, grain boundaries, dirt, later reactions, the precursor's decomposition in the gas and the growth of nuclei are left out, so a ratio of first steps' rates isn't a film's selectivity. This method's transition states missed our check against measurements: r²SCAN+rVV10 put 18 of 19, mostly of small molecules on silicon and metals, lower against the gas than experiments do, and was off by 0.38 eV on average (76% of their mean size, or 3.7 decades in a rate at 250 °C), and rev-vdW-DF2 by 0.30 eV (59%). A second check judged r²SCAN+rVV10's mean errors by pass marks that we fixed beforehand. Its measurements are mostly of small molecules, and its desorptions mostly of weakly bound ones, near 200 K. The 55 free-energy barriers to desorption from metals were 22% off, mostly too high, which passes, but is no better than guessing one value for all (rev-vdW-DF2 was 30% off, mostly too low, and misses). Without Au and Ag r²SCAN+rVV10's error is 32%, which would miss. The 31 on bare oxides and graphite were 18% off, which passes (rev-vdW-DF2 was 29% off, and misses). The 20 prefactors of desorption were 1.5 decades off, mostly too high, which only just passes, but is no better than guessing one value for all. The 16 free-energy barriers to a first reaction on metals were 26% off, mostly too low, which misses (rev-vdW-DF2 was 26% off, mostly too low, and misses). The 14 free-energy barriers to a layer's decomposition on metals were 51% off, mostly too high, which misses, and is no better than guessing one value for all (rev-vdW-DF2 was 50% off, and misses). The worst was four times too high, in a perfect layer that left its fragments no free site, and 3 more layers gave no value. The 10 chances that a precursor reacts at a collision were 4.2 decades off, too high in 8, which misses, and is no better than guessing one value for all (rev-vdW-DF2 was 4.0 decades off, too high in 8, and misses). About half of those references are our estimates from the dose that saturates a face, whereas the calculation is for its best site. The 12 chances that H₂ or CH₄ reacts at a collision with a metal were 1.6 decades off, too high in 12, which passes (rev-vdW-DF2 was 1.0 decades off, too high in 10, and passes). The 43 full layers' densities were 27% off, which misses. On metals the outcome was right for 42 of 43 molecules that react on heating, and 18 of 27 that leave whole, which misses. Another 5 of its slowest cases hadn't ended. No rate was checked for a precursor of Mo, Ru or Hf, on a native oxide, or for any precursor on a layer. The SiO₂ slab isn't in its lowest form. The values here count from the slab as it was prepared, unless they say otherwise.", "definitions": "Energies are electronic ones, in eV, with no zero-point term. A binding energy, a top and a reaction energy count from the surface and the molecule apart, and are negative where they lie lower. A reaction's top is its highest saddle, or what stands in for one, and its products may lie higher still. Its barrier is that top above the whole molecule's bound state, as it's given. No barrier was searched between that state and the gas or a path's start, so the desorption barrier is taken as the binding's size. A reaction's values are those of the site where its path was followed, and its product may lie lower at another. A table of the fastest reaction's rates takes each method's own fastest at each temperature. But on a layer each reaction's way in from the gas was followed too, and gives the top where it's the harder step. A layer's loss counts from the intact layer, with any co-reactant apart. It's that of one of the better-held molecules, so a weaker one may go sooner, and the last ones later. A method that has no value for it is given r²SCAN+rVV10's in the fates. Those and the uptakes are a freshly dosed layer's, before any co-reactant. A star marks what is bound to the surface, and ·H a molecule or ligand that has taken up a hydrogen.", "rates": {"about": "Rates are by transition-state theory, from each named method's energies on r²SCAN+rVV10's structures, with a value for each temperature. The spread is the range of the methods' logarithms. rev-vdW-DF2 and optB88-vdW are close kin, so their agreement shows little. Gases are ideal, with their translation, rigid rotation, symmetry number and spin. Calculated vibrations are r²SCAN+rVV10's harmonic ones, of the whole molecule and of the surface's light atoms that it engages. A small imaginary one counts as real, and any under 50 cm⁻¹ is raised to that. Estimated vibrations come from a rule of ours, which turns a gas's rigid motions into soft vibrations and is fitted to calculated ones, so their prefactors are only typical ones. On 919 calculated states, most of them outside that fit, it misses the free energy's thermal part by 12% on average (about 13-fold in a rate at 280 °C), and by far more with bulky ligands, so it's shifted to match a like calculated state where there is one. For a bulky precursor that is bonded or reacting on an insulator's layer, that shift instead comes from fits of ours to how tightly its structure is held, made on about 4,000 calculated states. With each face left out in turn, they miss those states' thermal part by 5% on average (about threefold in a rate at 250 °C). They're less sure in the most crowded states, and at a top that is no saddle. Every site is taken to cover 0.2 nm², to match the calculated one, to ignore its neighbours and to trap each molecule that strikes it while it's empty. Desorption follows from that by detailed balance. “At once” marks a constant over kT/h, about 10¹³ s⁻¹, where this theory fails and no spread is given. A reaction's rate is how fast an unreacted site is converted for good, if that were its only reaction. A product can fall back until its by-product leaves, or until a further step uses it up, which is assumed to take a second. Only the time that a site spends unreacted is counted, so a rate can exceed that step's. A layer's group that leaves as a molecule counts as lost only once it's in the gas. An H atom that splits off an arriving molecule on a metal is assumed not to return. The rate includes the wait for a molecule, so it can't exceed the collisions, and methods that all reach that limit may still differ on the barrier. Tunnelling, other conformers and a weakly bound molecule's free gliding are left out, so the spread isn't the whole error. These are single steps on an ideal face, and not rates of growth.", "celsius": [150, 250, 350], "pressures_Pa": {"precursor": 10, "inhibitor": 100, "co-reactant": 100}}, "surfaces": {"Cu(111)": {"is": "bare Cu(111)", "work_function_eV": {"r²SCAN+rVV10": 4.93}}, "SiO₂": {"is": "amorphous SiO₂ with 4.1 OH per nm²", "note": "This is one patch of 1.5 nm² of one glass, whose sites differ from each other and from other patches'. It has strained small rings, and hollows about 5 Å deep.", "slab's_band_edges_from_the_vacuum_eV": {"r²SCAN+rVV10": {"highest_filled": -8.15, "lowest_empty": -1.93}, "HSE06-D3(BJ)": {"highest_filled": -9.09, "lowest_empty": -1.75}}}}, "precursor_on_the_clean_surfaces": {"Cu(111)": {"cell": "0.88 nm², 64 atoms before the gas, 4×4 k-points and 540 eV", "whole_molecule": {"held_by": "2 bonds between its Hf and the face's Cu and 2 bonds between its O and the face's Cu", "shortest_distances_Å": {"its Hf to the face's Cu": 2.89, "its O to the face's Cu": 2.01}, "its_most_stretched_bond": "Hf–O, by 8%", "bader_charge_of_the_bound_molecule_e": -0.11, "binding_energy_eV": {"r²SCAN+rVV10": -1.34, "rev-vdW-DF2": -0.82, "optB88-vdW": -1.05, "spread": "0.52 eV (39%)"}, "vibrations": "calculated", "desorption": {"log10_prefactor_per_second_at_250_C": 20.2, "log10_rate_constant_per_second": {"r²SCAN+rVV10": [5.1, 8.0, 10.0], "rev-vdW-DF2": [11.3, 13.0, "at once"], "optB88-vdW": [8.6, 10.8, 12.3], "spread": [6.2, 5.0, null]}}}, "fastest_reaction_by_r²SCAN+rVV10_at_250_C": {"equation": "HfCp(OMe)₃ → Hf(OMe)₃* + C₅H₅*", "doubts": ["Some of these results are doubtful; see the notes after them."], "sort": "scission of its Hf–C₅H₅ bond", "lengths_at_its_top_Å": {"Hf–C, parting": 3.68}, "bader_charge_of_the_gas's_atoms_at_its_end_e": 0.06, "barrier_eV": {"r²SCAN+rVV10": 0.76, "rev-vdW-DF2": 0.79, "optB88-vdW": 0.84, "spread": "0.08 eV (11%)"}, "top_eV": {"r²SCAN+rVV10": -0.57, "rev-vdW-DF2": -0.03, "optB88-vdW": -0.21, "spread": "0.54 eV (95%)"}, "reaction_energy_eV": {"r²SCAN+rVV10": -1.65, "rev-vdW-DF2": -1.14, "optB88-vdW": -1.29, "spread": "0.51 eV (31%)"}, "vibrations": "calculated", "log10_prefactor_per_second_at_250_C": 12.6, "notes_on_the_results": {"doubts": ["On its path the molecule comes near its periodic image, so the values include that contact."]}}, "log10_rate_of_the_fastest_reaction_per_site_per_second": {"r²SCAN+rVV10": [3.0, 1.6, -0.4], "rev-vdW-DF2": [-3.5, -3.6, -4.5], "optB88-vdW": [-1.3, -1.9, -3.3], "spread": [6.5, 5.2, 4.1]}, "other_reactions": [{"equation": "HfCp(OMe)₃ → Hf(C₅H₅)(OMe)₂* + OMe*", "doubts": ["Some of these results are doubtful; see the notes after them."], "r²SCAN+rVV10": {"top_eV": -0.75, "reaction_energy_eV": -1.08}, "notes_on_the_results": {"doubts": ["At 250 °C its product mostly falls back.", "On its path the molecule comes near its periodic image, so the values include that contact.", "Its reaction energy is that of a lower form of the product, to which no way was calculated."]}}, {"equation": "HfCp(OMe)₃ → C₈H₁₃HfO₃* + H*, by C–H scission", "doubts": ["Some of these results are doubtful; see the notes after them."], "r²SCAN+rVV10": {"top_eV": -0.17, "reaction_energy_eV": -1.22}, "notes_on_the_results": {"doubts": ["On its path the molecule comes near its periodic image, so the values include that contact.", "Its reaction energy is that of a lower form of the product, to which no way was calculated."]}}]}, "SiO₂": {"cell": "1.45 nm², 101 atoms before the gas, 1×1 k-points and 540 eV", "whole_molecule": {"held_by": "2 hydrogen bonds between its O and the face's H", "shortest_distances_Å": {"its O to the face's H": 1.59}, "its_most_stretched_bond": "Hf–O, by 3%", "bader_charge_of_the_bound_molecule_e": 0.09, "binding_energy_eV": {"r²SCAN+rVV10": -1.45, "rev-vdW-DF2": -1.36, "optB88-vdW": -1.67, "HSE06-D3(BJ)": -1.58, "ωB97M-V": -1.44, "spread": "0.31 eV (21%)"}, "vibrations": "calculated", "desorption": {"log10_prefactor_per_second_at_250_C": 22.1, "log10_rate_constant_per_second": {"r²SCAN+rVV10": [6.0, 9.1, 11.1], "rev-vdW-DF2": [7.1, 10.0, 11.9], "optB88-vdW": [3.4, 7.0, 9.4], "HSE06-D3(BJ)": [4.4, 7.8, 10.1], "ωB97M-V": [6.1, 9.2, 11.2], "spread": [3.7, 3.0, 2.5]}}}, "fastest_reaction_by_r²SCAN+rVV10_at_250_C": {"equation": "O–H* + HfCp(OMe)₃ → O–Hf(C₅H₅)(OMe)₂* + MeOH", "sort": "exchange of its OMe with the face's O–H", "lengths_at_its_top_Å": {"O–H, parting": 1.1, "H–O, forming": 1.33, "Hf–O, forming": 2.29}, "barrier_eV": {"r²SCAN+rVV10": 0.31, "rev-vdW-DF2": 0.36, "optB88-vdW": 0.4, "HSE06-D3(BJ)": 0.41, "ωB97M-V": 0.37, "spread": "0.10 eV (32%)"}, "top_eV": {"r²SCAN+rVV10": -1.14, "rev-vdW-DF2": -1.0, "optB88-vdW": -1.27, "HSE06-D3(BJ)": -1.17, "ωB97M-V": -1.08, "spread": "0.27 eV (24%)"}, "reaction_energy_with_the_by_product_in_the_gas_eV": {"r²SCAN+rVV10": -1.13, "rev-vdW-DF2": -1.07, "optB88-vdW": -1.27, "HSE06-D3(BJ)": -1.31, "ωB97M-V": -1.18, "spread": "0.24 eV (21%)"}, "desorption_barrier_of_the_by_product_eV": {"r²SCAN+rVV10": 0.64, "rev-vdW-DF2": 0.51, "optB88-vdW": 0.62, "HSE06-D3(BJ)": 0.51, "ωB97M-V": 0.64, "spread": "0.13 eV (20%)"}, "vibrations": "calculated", "log10_prefactor_per_second_at_250_C": 12.6}, "log10_rate_of_the_fastest_reaction_per_site_per_second": {"r²SCAN+rVV10": [4.1, 4.1, 3.5], "rev-vdW-DF2": [4.1, 3.8, 2.5], "optB88-vdW": [4.1, 4.1, 4.0], "HSE06-D3(BJ)": [4.1, 4.1, 3.7], "ωB97M-V": [4.1, 4.0, 3.1], "spread": [0.0, 0.3, 1.5]}, "other_reactions": [{"equation": "O–H* + HfCp(OMe)₃ → O–Hf(OMe)₃* + CpH", "r²SCAN+rVV10": {"top_eV": -0.41, "reaction_energy_with_the_by_product_in_the_gas_eV": -0.88}}]}}, "inhibitor_on_the_clean_surfaces": {"Cu(111)": {"cell": "0.88 nm², 64 atoms before the gas, 4×4 k-points and 510 eV", "whole_molecule": {"held_by": "no bond or hydrogen bond, going by distances", "shortest_distances_Å": {"its N to the face's Cu": 2.36}, "its_most_stretched_bond": "Si–N, by 4%", "bader_charge_of_the_bound_molecule_e": 0.0, "binding_energy_eV": {"r²SCAN+rVV10": -0.93, "rev-vdW-DF2": -0.66, "optB88-vdW": -0.81, "spread": "0.27 eV (29%)"}, "vibrations": "calculated", "desorption": {"log10_prefactor_per_second_at_250_C": 18.0, "log10_rate_constant_per_second": {"r²SCAN+rVV10": [7.8, 9.7, 11.0], "rev-vdW-DF2": [11.0, 12.4, "at once"], "optB88-vdW": [9.2, 10.9, 12.0], "spread": [3.2, 2.7, null]}}}, "fastest_reaction_by_r²SCAN+rVV10_at_250_C": {"equation": "SiMe₃(NMe₂) → C₅H₁₄NSi* + H*, by C–H scission", "doubts": ["Some of these results are doubtful; see the notes after them."], "sort": "scission of one of its C–H bonds", "lengths_at_its_top_Å": {"C–H, parting": 2.1}, "bader_charge_of_the_gas's_atoms_at_its_end_e": -0.26, "barrier_eV": {"r²SCAN+rVV10": 0.96, "rev-vdW-DF2": 0.87, "optB88-vdW": 0.94, "spread": "0.09 eV (9%)"}, "top_eV": {"r²SCAN+rVV10": 0.03, "rev-vdW-DF2": 0.21, "optB88-vdW": 0.13, "spread": "0.18 eV"}, "reaction_energy_eV": {"r²SCAN+rVV10": -0.37, "rev-vdW-DF2": -0.09, "optB88-vdW": -0.17, "spread": "0.28 eV (76%)"}, "vibrations": "calculated", "log10_prefactor_per_second_at_250_C": 13.2, "notes_on_the_results": {"doubts": ["By r²SCAN+rVV10 at 250 °C its H could return within a second, so its rate holds only if that H is carried off."]}}, "log10_rate_of_the_fastest_reaction_per_site_per_second": {"r²SCAN+rVV10": [0.8, 0.7, 0.7], "rev-vdW-DF2": [-1.3, -1.0, -0.8], "optB88-vdW": [-0.3, -0.2, -0.1], "spread": [2.1, 1.7, 1.5]}, "other_reactions": [{"equation": "SiMe₃(NMe₂) → SiMe₃* + NMe₂*", "r²SCAN+rVV10": {"top_eV": 0.87, "reaction_energy_eV": -0.45}}]}, "SiO₂": {"cell": "1.45 nm², 101 atoms before the gas, 1×1 k-points and 540 eV", "whole_molecule": {"held_by": "1 hydrogen bond between its N and the face's H", "shortest_distances_Å": {"its N to the face's H": 1.61}, "its_most_stretched_bond": "Si–N, by 3%", "bader_charge_of_the_bound_molecule_e": 0.12, "binding_energy_eV": {"r²SCAN+rVV10": -1.08, "rev-vdW-DF2": -1.06, "optB88-vdW": -1.3, "HSE06-D3(BJ)": -1.18, "ωB97M-V": -1.06, "spread": "0.24 eV (22%)"}, "vibrations": "calculated", "desorption": {"log10_prefactor_per_second_at_250_C": 18.4, "log10_rate_constant_per_second": {"r²SCAN+rVV10": [6.5, 8.8, 10.3], "rev-vdW-DF2": [6.8, 9.0, 10.5], "optB88-vdW": [4.0, 6.7, 8.6], "HSE06-D3(BJ)": [5.4, 7.9, 9.6], "ωB97M-V": [6.9, 9.1, 10.6], "spread": [2.9, 2.4, 2.0]}}}, "fastest_reaction_by_r²SCAN+rVV10_at_250_C": {"equation": "O–H* + SiMe₃(NMe₂) → O–SiMe₃* + HNMe₂", "doubts": ["Some of these results are doubtful; see the notes after them."], "sort": "exchange of its NMe₂ with the face's O–H", "lengths_at_its_top_Å": {"O–H, parting": 2.16, "H–N, forming": 1.02, "Si–O, forming": 1.93}, "barrier_eV": {"r²SCAN+rVV10": 0.45, "rev-vdW-DF2": 0.48, "optB88-vdW": 0.43, "HSE06-D3(BJ)": 0.54, "ωB97M-V": 0.38, "spread": "0.16 eV (36%)"}, "top_eV": {"r²SCAN+rVV10": -0.64, "rev-vdW-DF2": -0.59, "optB88-vdW": -0.87, "HSE06-D3(BJ)": -0.64, "ωB97M-V": -0.68, "spread": "0.28 eV (44%)"}, "reaction_energy_with_the_by_product_in_the_gas_eV": {"r²SCAN+rVV10": -0.99, "rev-vdW-DF2": -0.92, "optB88-vdW": -1.02, "HSE06-D3(BJ)": -1.01, "ωB97M-V": -1.0, "spread": "0.10 eV (10%)"}, "desorption_barrier_of_the_by_product_eV": {"r²SCAN+rVV10": 0.51, "rev-vdW-DF2": 0.47, "optB88-vdW": 0.66, "HSE06-D3(BJ)": 0.54, "ωB97M-V": 0.54, "spread": "0.19 eV (37%)"}, "vibrations": "calculated", "log10_prefactor_per_second_at_250_C": 12.1, "notes_on_the_results": {"doubts": ["An approximate top stands in for its transition state, so its rate is rough.", "Its top is a saddle that a separate search of ours found, and wasn't converged again here."]}}, "log10_rate_of_the_fastest_reaction_per_site_per_second": {"r²SCAN+rVV10": [4.4, 3.3, 2.6], "rev-vdW-DF2": [3.8, 2.8, 2.2], "optB88-vdW": [5.2, 5.1, 4.4], "HSE06-D3(BJ)": [4.1, 3.3, 2.6], "ωB97M-V": [4.8, 3.7, 2.9], "spread": [1.4, 2.3, 2.2]}}}, "inhibitor_layers": {"Cu(111)": {"form": "a layer of SiC₅H₁₄N from SiMe₃(NMe₂), held by C–Cu bonds (SiMe₃(NMe₂) → SiC₅H₁₄N* + ½ H₂)", "height_Å": 6.2, "bonds_to_the_face": {"C–Cu": {"for_each_molecule": 1.5, "mean_Å": 2.17}, "N–Cu": {"for_each_molecule": 0.2, "mean_Å": 2.19}}, "share_of_the_face_hidden_from_above": 0.98, "widest_opening_from_above_Å": 0.5, "widest_opening_with_one_missing_Å": 5.2, "energy_of_adding_the_first_eV": {"r²SCAN+rVV10": -0.1, "rev-vdW-DF2": 0.21, "optB88-vdW": 0.15, "spread": "0.31 eV (310%)"}, "notes_on_the_results": {"doubts": ["By r²SCAN+rVV10 this form wouldn't be taken up in 100 s at 100 Pa and then stay for a second, between 100 and 300 °C, so the layer may not form.", "At 200 °C, with the inhibitor at 100 Pa and what it gives off at 0.1 Pa, this layer's free energy is about 2.2 eV a cell above that of the clean face, by r²SCAN+rVV10 and a lone molecule's thermal terms. So it would fill only with more of the inhibitor, or less of that gas."]}}, "SiO₂": {"form": "a layer of SiC₃H₉ from SiMe₃(NMe₂), held by Si–O bonds, in place of some of the face's H (SiMe₃(NMe₂) + H* → SiC₃H₉* + C₂H₇N)", "molecules_in_the_cell": 4, "molecules_per_nm2": 2.8, "height_Å": 3.1, "bonds_to_the_face": {"Si–O": {"for_each_molecule": 1.0, "mean_Å": 1.67}}, "share_of_the_face_hidden_from_above": 0.79, "widest_opening_from_above_Å": 3.2, "widest_opening_with_one_missing_Å": 5.1, "face's_protons_left_in_the_cell": {"O–H": 2}, "energy_of_adding_the_first_eV": {"r²SCAN+rVV10": -1.06, "rev-vdW-DF2": -0.97, "optB88-vdW": -1.11, "HSE06-D3(BJ)": -1.12, "ωB97M-V": -1.06, "spread": "0.15 eV (14%)"}, "loss_by_heat": {"equation": "C₃H₉OSi* + H* → C₃H₁₀OSi", "doubts": ["Some of these results are doubtful; see the notes after them."], "top_eV": {"r²SCAN+rVV10": 1.49, "rev-vdW-DF2": 1.39, "optB88-vdW": 1.46, "HSE06-D3(BJ)": 1.59, "ωB97M-V": 1.52, "spread": "0.20 eV (13%)"}, "reaction_energy_with_the_by_product_in_the_gas_eV": {"r²SCAN+rVV10": 2.16, "rev-vdW-DF2": 1.95, "optB88-vdW": 2.21, "HSE06-D3(BJ)": 2.31, "ωB97M-V": 2.17, "spread": "0.36 eV (17%)"}, "vibrations": "calculated and estimated", "log10_rate_per_molecule_per_second": {"r²SCAN+rVV10": [-5.6, -1.4, 1.1], "rev-vdW-DF2": [-3.7, -0.4, 1.9], "optB88-vdW": [-6.0, -1.5, 1.2], "HSE06-D3(BJ)": [-7.2, -2.5, 0.2], "ωB97M-V": [-5.7, -1.7, 0.8], "spread": [3.5, 2.1, 1.7]}, "notes_on_the_results": {"doubts": ["Its top has no imaginary vibration among the atoms that were moved, so it's very flat, or needs more of the face to move.", "A path with a saddle 0.28 eV lower was passed over, for its poorer product or its other stages.", "The step C₃H₉OSi* + H* → C₃H₁₀OSi uses up a cell's 2 remaining acidic H, so by itself it can take at most 2 of its 4 molecules, and only thins the layer.", "The layer is crowded, in that its weakest molecule gains 0.4 eV less than a lone one in r²SCAN+rVV10. Any one molecule's loss can relieve that, so a fast loss may only thin the layer."]}}, "loss_by_H₂O": {"equation": "C₃H₉Si* + H₂O → C₃H₁₀OSi + H*", "doubts": ["Some of these results are doubtful; see the notes after them."], "top_eV": {"rev-vdW-DF2": 1.15, "HSE06-D3(BJ)": 1.27, "ωB97M-V": 1.22}, "reaction_energy_with_the_by_product_in_the_gas_eV": {"rev-vdW-DF2": 0.29, "optB88-vdW": 0.51, "HSE06-D3(BJ)": 0.46, "ωB97M-V": 0.45}, "vibrations": "calculated", "log10_rate_per_molecule_per_second": {"rev-vdW-DF2": [-12.5, -9.8], "HSE06-D3(BJ)": [-14.0, -11.0, -9.0], "ωB97M-V": [-13.4, -10.5, -8.6]}, "notes_on_the_results": {"doubts": ["The layer is crowded, in that its weakest molecule gains 0.4 eV less than a lone one in r²SCAN+rVV10. Any one molecule's loss can relieve that, so a fast loss may only thin the layer."]}}}}, "precursor_on_a_full_layer": {"Cu(111)": "It wasn't calculated, since this layer isn't shown to stay at any of these temperatures, by any of the methods.", "SiO₂": {"note": "These take the layer as given, though r²SCAN+rVV10 doesn't show it to stay at 350 °C.", "cell": "1.45 nm², with 149 atoms in the slab and its layer, 1×1 k-points and a cutoff of 540 eV", "not_searched": ["The clean face's reaction O–H* + HfCp(OMe)₃ → O–Hf(OMe)₃* + CpH wasn't searched here."], "whole_molecule": {"held_by": "no bond or hydrogen bond, going by distances", "shortest_distances_Å": {"its Hf to an inhibitor's H": 3.3}, "height_of_its_Hf_above_the_undisturbed_layer's_highest_heavy_atom_Å": 1.0, "bader_charge_of_the_bound_molecule_e": -0.01, "binding_energy_eV": {"r²SCAN+rVV10": -0.74, "rev-vdW-DF2": -0.58, "optB88-vdW": -0.97, "HSE06-D3(BJ)": -0.77, "ωB97M-V": -0.85, "spread": "0.39 eV (53%)"}, "vibrations": "estimated", "desorption": {"log10_prefactor_per_second_at_250_C": 18.3, "log10_rate_constant_per_second": {"r²SCAN+rVV10": [10.8, 12.3, "at once"], "rev-vdW-DF2": [12.7, "at once", "at once"], "optB88-vdW": [8.1, 10.1, 11.4], "HSE06-D3(BJ)": [10.5, 12.0, 13.0], "ωB97M-V": [9.6, 11.3, 12.4], "spread": [4.6, null, null]}}}, "fastest_reaction_by_r²SCAN+rVV10_at_250_C": {"equation": "O–H* + HfCp(OMe)₃ → O–Hf(C₅H₅)(OMe)₂* + MeOH", "sort": "exchange of its OMe with the face's O–H", "lengths_at_its_top_Å": {"O–H, parting": 1.21, "H–O, forming": 1.18, "Hf–O, forming": 2.39}, "barrier_eV": {"r²SCAN+rVV10": 1.32, "rev-vdW-DF2": 1.47, "optB88-vdW": 1.44, "HSE06-D3(BJ)": 1.52, "ωB97M-V": 1.26, "spread": "0.26 eV (20%)"}, "top_eV": {"r²SCAN+rVV10": 0.58, "rev-vdW-DF2": 0.89, "optB88-vdW": 0.47, "HSE06-D3(BJ)": 0.76, "ωB97M-V": 0.42, "spread": "0.47 eV (81%)"}, "reaction_energy_with_the_by_product_in_the_gas_eV": {"r²SCAN+rVV10": 0.79, "rev-vdW-DF2": 1.04, "optB88-vdW": 0.67, "HSE06-D3(BJ)": 0.81, "ωB97M-V": 0.53, "spread": "0.51 eV (65%)"}, "desorption_barrier_of_the_by_product_eV": {"r²SCAN+rVV10": 0.32, "rev-vdW-DF2": 0.22, "optB88-vdW": 0.3, "HSE06-D3(BJ)": 0.17, "ωB97M-V": 0.32, "spread": "0.15 eV (47%)"}, "vibrations": "calculated and estimated", "log10_prefactor_per_second_at_250_C": 7.2}, "log10_rate_of_the_fastest_reaction_per_site_per_second": {"r²SCAN+rVV10": [-14.5, -13.1, -12.2], "rev-vdW-DF2": [-18.4, -16.2, -14.7], "optB88-vdW": [-13.2, -12.1, -11.3], "HSE06-D3(BJ)": [-16.6, -14.8, -13.6], "ωB97M-V": [-12.6, -11.6, -10.9], "spread": [5.8, 4.6, 3.8]}, "other_reactions": [{"equation": "O–[C₃H₉Si]* + HfCp(OMe)₃ → O–Hf(C₅H₅)(OMe)₂* + [C₃H₉Si]OMe, where the inhibitor's group is in square brackets", "r²SCAN+rVV10": {"top_eV": 0.75, "reaction_energy_with_the_by_product_in_the_gas_eV": -0.04}}]}}, "precursor_on_a_layer_with_one_molecule_missing": {"Cu(111)": "It wasn't calculated, since this layer isn't shown to stay at any of these temperatures, by any of the methods."}, "comparison": {"about": "These are calculated steps on ideal slabs, and no forecast of whether or where a film grows, even where the methods agree. A rule that we built on such steps called 22 of 50 published cases of selective deposition rightly (44%), where always saying “no selectivity” gets 25. What follows comes from the same states as the rates above. The precursor's uptake is how often an empty site gains it for at least a second. Where the bound molecule stays that long, every collision is assumed to count, less any that a calculated saddle before that state turns back. Otherwise it's the collisions times the chance of its likeliest reaction that leaves its central atom there. It has a range where a product can fall back or carry that atom off, or where the whole molecule, if it ignored its neighbours, would fill most sites but leaves within a second, as the further step that uses that state up takes a second or no time. Where r²SCAN+rVV10 has a by-product leave within that second, its calculated exit is the further step, and gives no range. By our own criterion the inhibitor stays where a lone molecule takes the layer's form within 100 s at 100 Pa, and then can't return to the gas within a second. A form that loses an H to a metal, or an acidic one to a bare metallic nitride's N or a metal's adsorbed O (whose hop to the metal is assumed), stays instead unless it's over 0.2 eV uphill in free energy, with that H adsorbed or gone as H₂ at 0.1 Pa, and always where we lack the H's energy. The layer is then taken to be complete, unless heat removes one of its molecules, or takes one over the top of a scission on a metal (other than a β hydrogen's), within a second, which may only thin it, and the precursor then has no rate. Nor has it where a form that wouldn't last crosses such a top, or loses one of two fragments other than H, sooner than it returns to the gas. Otherwise, where no form stays the surface is taken to be clean, though a few molecules may still break there, and where only another form does, whose layer wasn't calculated, the precursor has no rate. A layer is full by our own cut-off on what a further molecule gains, and a missing molecule's site is as it was before the inhibitor came. Further bonds, cross-links and reactions of a molecule's leftover ligands are left out, and only a few sorts of loss were searched. A form that has given off a by-product is assumed not to return, though on a hydroxylated oxide it might, by taking a neighbouring OH's proton.", "the_inhibitor's_fate": {"Cu(111)": {"r²SCAN+rVV10": ["doesn't stay", "doesn't stay", "doesn't stay"], "rev-vdW-DF2": ["doesn't stay", "doesn't stay", "doesn't stay"], "optB88-vdW": ["doesn't stay", "doesn't stay", "doesn't stay"]}, "SiO₂": {"r²SCAN+rVV10": ["stays", "stays", "is thinned by heat"], "rev-vdW-DF2": ["stays", "stays", "is thinned by heat"], "optB88-vdW": ["stays", "stays", "is thinned by heat"], "HSE06-D3(BJ)": ["stays", "stays", "is thinned by heat"], "ωB97M-V": ["stays", "stays", "is thinned by heat"]}}, "log10_of_the_precursor's_uptake_on_Cu(111)_over_that_on_SiO₂": {"without the inhibitor": {"r²SCAN+rVV10": [-1.2, "-2.5 to -1.3", "-3.9 to -1.8"], "rev-vdW-DF2": [-7.6, -7.4, "-7.0 to -5.5"], "optB88-vdW": ["-5.4 to -4.4", -6.0, "-7.3 to -5.4"], "spread": [6.4, 6.1, 3.7]}}, "at_250_C": {"the inhibitor": "By r²SCAN+rVV10, on Cu(111) the inhibitor doesn't stay, and on SiO₂ it stays. On SiO₂ the inhibitor's own barrier is rough, as its top is no saddle. On SiO₂ heat removes a better-held molecule of the layer in very roughly 10^1 s (C₃H₉OSi* + H* → C₃H₁₀OSi, +2.2 eV), but that uses up the acidic H, and so only thins it. What that leaves can differ from the calculated gap. On SiO₂ one more molecule would still lower the free energy, by about 0.5 eV. On SiO₂ our full layer is denser than most measured trimethylsilyl layers on silica, so a real one may block far less.", "without the inhibitor": "By r²SCAN+rVV10, on Cu(111) the precursor is taken up by reacting (HfCp(OMe)₃ → Hf(OMe)₃* + C₅H₅*), at about 10^2 s⁻¹, or at about 10^3 s⁻¹ if the product of another path (HfCp(OMe)₃ → Hf(C₅H₅)(OMe)₂* + OMe*), which can fall back, is used up at once. On SiO₂ the precursor is taken up by reacting (O–H* + HfCp(OMe)₃ → O–Hf(C₅H₅)(OMe)₂* + MeOH), at about 10^4 s⁻¹. Its calculated uptake is at least tenfold faster on SiO₂ by all 3 methods. It's over 1 s⁻¹ on both by r²SCAN+rVV10."}}, "run_times": {"about": "Measured hours of all the calculations that this pair draws on, most of which other records share. A card is a GPU.", "programs": ["dft", "dft", "PET-MAD-S 1.6.0", "dft-python", "simple-dftd3 1.7"], "r²SCAN+rVV10": {"core_hours": 2055.14, "card_hours": 0.21}, "rev-vdW-DF2": {"core_hours": 117.26}, "optB88-vdW": {"core_hours": 104.37}, "HSE06-D3(BJ)": {"core_hours": 35.09, "card_hours": 0.19}, "ωB97M-V": {"core_hours": 110.36, "card_hours": 0.37}, "searches, and other runs": {"core_hours": 530.35, "card_hours": 0.21}}}